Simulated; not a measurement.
{"formula": "Sr4Zn3In", "space_group": "Pmm2", "property": "plasma frequency and Fermi velocity", "method": {"name": "r²SCAN", "program": "The DFT code and BoltzTraP2 26.3.1", "known_error": "In our tests on 28 metals, its plasma frequencies missed the measured ones by 13% in the median and were mostly too high, most of all in the magnets Fe and FeSn, at 1.7 and 2.6 times the measured."}, "notes": ["BoltzTraP2 interpolated the bands from 950 irreducible k-points. The sums over the Fermi surface are at 300 K, without spin–orbit coupling. The plasma frequency is Drude's, unscreened. All electrons are taken to have one mean free path λ, which isn't calculated. Correlations that make electrons heavier are left out."], "values": {"plasma_frequency_eV": 3.45, "rms_fermi_velocity_1e5_m_per_s": 4.25, "resistivity_times_mean_free_path_1e-16_ohm_m2": 19.1, "lowest_plasma_frequency_eV": 1.98, "highest_plasma_frequency_eV": 4.26, "resistivity_times_mean_free_path_along_best_axis_1e-16_ohm_m2": 12.7, "resistivity_times_mean_free_path_along_worst_axis_1e-16_ohm_m2": 56.7}, "structure": {"cell": {"a": 4.77, "b": 4.614, "c": 11.829}, "sites": [["Sr", "1a", 0, 0, 0], ["Sr", "1b", 0, 0.5, 0.4957], ["Sr", "1c", 0.5, 0, 0.7042], ["Sr", "1d", 0.5, 0.5, 0.2158], ["Zn", "1a", 0, 0, 0.3042], ["Zn", "1b", 0, 0.5, 0.7917], ["Zn", "1c", 0.5, 0, 0.4065], ["In", "1d", 0.5, 0.5, 0.9162]], "relaxed_in": "r²SCAN", "starting_structure": "a calculated one from the Alexandria database"}, "ground_state": {"method": "r²SCAN", "program": "dft", "energy_above_hull_meV_per_atom": 39, "magnetic_order": "none"}, "notes_on_the_results": {"notes": ["The plasma frequency is 4.26 eV along b, 3.69 along a and 1.98 along c, with a root mean square of 3.45. On their own k-mesh, these sums have 0.82 states per eV and atom at the Fermi level.", "The resistivity times λ is 12.7 × 10⁻¹⁶ Ω m² along b, 16.5 along a and 56.7 along c, with a harmonic mean of 19.1."]}, "run_times": {"this_property": ["r²SCAN single point with band energies (8 atoms, 160 k-points, bands at 64 k-points): 25 s on 4 vCPUs (AMD EPYC).", "r²SCAN single point with band energies, 6 runs (8 atoms, 160 k-points): from 14 s (bands at 156 k-points) to 33 s (bands at 950 k-points) on 16 vCPUs (AMD EPYC), summing to 2.1 min.", "BoltzTraP2, band interpolation and Boltzmann transport, 4 runs (8 atoms, 8 bands): from 4 s (64 irreducible k-points) to 10 s (950 irreducible k-points) on 4 vCPUs (AMD EPYC), summing to 23 s.", "Together these used 37 vCPU-minutes."]}}